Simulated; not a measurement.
{"formula": "ScAsO4", "space_group": "I4_1/amd", "property": "point defect", "of": {"defect": "Sc vacancy"}, "method": {"name": "HSE06 supercell at one k-point, with the atoms held where r²SCAN left them after a search in PBEsol, and corrected for its size", "program": "VASP 6.6.1, with our DFT code for the band gap and the permittivities, and pydefect 0.10.1 for the correction", "known_error": "This sort of defect wasn't checked systematically, but donors' levels deeper than 0.1 eV were 0.3 eV from measured ones on average, and anion vacancies' 0.5 eV; it binds localised holes less deeply than our study in r²SCAN, by up to 2 eV in the widest gaps."}, "notes": ["Charges from +3 to −3 were calculated, in a supercell of 72 atoms whose images lie 9.5 Å apart. There, at one mean-value k-point, away from Γ, VASP relaxed 39 defect structures with PBEsol, and then, with r²SCAN, the best at each charge that the defect held. A relaxation stops, often at its first step in the second functional, once it is predicted to gain under 4 meV more in the first or 8 meV in the second, and that gain is counted. One that runs out of steps may have up to 50 meV left. The size correction (after Kumagai and Oba) uses a static permittivity of 11.9 to 14.4 by axis.", "VASP then ran HSE06 on six of the defect's structures and on the perfect cell, with the atoms held. Those are the states that were stable in r²SCAN or might become so, and the hybrid hasn't tested any other charge. The valence-band top is the perfect cell's highest level, moved by r²SCAN's step from its k-point to the true top, and the gap of 6.0 eV is HSE06's by our DFT code.", "At a charge of −1 or above, the vacancy's holes can bond the anions around it in many ways. So further starting structures brought those anions together, or moved one towards the empty site. The most promising new structures, if any, were also relaxed in r²SCAN, and count where it finds them clearly lower. A still lower one isn't ruled out.", "Only the nearest neighbours are listed, so longer bonds may be left out.", "The remaining notes are on the crystal's structure and ground state.", "The gap in r²SCAN is typically 20 to 30% too narrow, by our tests."], "caution": "Some of these results are doubtful; see the notes after them.", "structure": {"origin_choice": 2, "cell": {"a": 6.725, "c": 6.119}, "sites": [["Sc", "4a", 0, 0.75, 0.125], ["As", "4b", 0, 0.25, 0.375], ["O", "16h", 0, 0.0631, 0.1918]], "relaxed_in": "r²SCAN", "starting_structure": "a calculated one from the Materials Project"}, "values": {"host_band_gap_eV": 6.0, "stable_charges": [1, -1, -3], "further_charges_may_be_stable": true, "transition_levels": [{"charges": "+1/-1", "above_valence_band_eV": 1.45, "below_conduction_band_eV": 4.55}, {"charges": "-1/-3", "above_valence_band_eV": 2.02, "below_conduction_band_eV": 3.98}]}, "ground_state": {"method": "r²SCAN", "program": "our DFT code", "energy_above_hull_meV_per_atom": 0, "magnetic_order": "none"}, "notes_on_the_results": {"notes": ["As the Fermi level rises through the gap, the defect's charge goes from +1 to −1, then −3. (+1/−1) lies 1.45 eV above the valence-band top and 4.55 eV below the conduction-band bottom. It takes more than one electron at once (negative U), and there the charge 0 lies 0.16 eV higher. (−1/−3) lies 2.02 eV above the valence-band top and 3.98 eV below the conduction-band bottom. It takes more than one electron at once (negative U), and there the charge −2 lies 0.47 eV higher.", "Counting from the valence-band top, the study from r²SCAN's energies, in the same gap, has (+1/−1) at 1.34 eV; (−1/−2) unsettled at 1.77 eV; (−2/−3) at 2.01 eV. That study's energy at a charge of −2 isn't plain r²SCAN's, whose self-interaction tends to spread a carrier. The trapped hole's energy is taken from its orbital, as calculated in the same structure without that carrier.", "At a charge of −3, its 8 nearest O (at first 2.15 to 2.31 Å away) move by up to 0.3 Å outwards. At a charge of −1, its 8 nearest O (at first 2.15 to 2.31 Å away) move by up to 0.3 Å outwards and 0.3 Å inwards, and two O have formed a bond of 1.47 Å. At a charge of +1, one O atom nearby moves 2.0 Å, into the empty site, and then has 2 O at 1.46 Å.", "At a charge of +1, HSE06 leaves a force of 1.2 eV/Å, net of any in the perfect cell, on an atom, so that state might gain up to some tenths of an eV by relaxing. With self-interaction taken out, the study in r²SCAN traps a hole 2.01 eV from the valence-band top, at a charge of −2. Methods can differ by half an eV or more on such a carrier, even on one structure.", "The study in r²SCAN has these doubts, which the hybrid hasn't tested. With the Fermi level at the valence-band top, As on Sc's site and a distant vacancy of As together cost 5.3 eV less, so there this vacancy may turn into such a pair.", "HSE06 often makes so wide a gap too narrow, by a few tenths of an eV or, in the widest, by over 2 eV, so levels may lie further from one edge or both than is given, and one just inside the true gap may be missed."]}, "run_times": {"this_property": ["Our DFT code, r²SCAN single point (12 atoms, 4×4×4 k-mesh): 9 s on 4 vCPUs (Intel Xeon Platinum 8488C).", "Our DFT code, HSE06 single point with band energies (12 atoms, 32 k-points, bands at 1 k-point): 15 s on 16 vCPUs (AMD EPYC).", "Our DFT code, r²SCAN single point with band energies (12 atoms, 5×5×5 k-mesh, bands at 4 k-points): 7 s on 4 vCPUs (AMD EPYC).", "Our DFT code, r²SCAN DFPT Γ-point phonons, permittivity and Born charges with their ground state (12 atoms, 4×4×4 k-mesh, further k-points of its own for the field's response): 42 s on 4 vCPUs (Intel Xeon 6975P-C).", "pydefect, finite-size charge corrections, 57 runs: 2 to 3 s each on 4 vCPUs, summing to 2.2 min.", "Its runs, timed or not, include those on the perfect crystal, and the semilocal search for the defect's structures."]}}